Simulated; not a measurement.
{"formula": "NdTeO3Br", "space_group": "P4/nmm", "property": "large polarons", "method": {"name": "r²SCAN+rVV10, by Fröhlich's model and Feynman's solution of it, from the band masses, the Born charges and the vibrations at Γ, with the response to a field in r²SCAN", "program": "our DFT code", "known_error": "In our tests on six simple semiconductors and halides, the electrons' coupling lay within 20% of the value that follows from measurements in five (listed by Devreese, arXiv:cond-mat/0004497) and was half of it in CuCl (whose measured phonon we took from memory), and holes, edges of d or f bands and compounds of Pb, Bi or Po weren't tested; none of those tests used our PAW files with 4f in the core."}, "notes": ["The values leave out spin–orbit coupling.", "The remaining notes are on the crystal's structure and ground state.", "Nd is calculated as trivalent, with its 4f electrons held in the core, so their moment and levels are left out. Its PAW file is pslibrary's, regenerated with an added f projector that was set by agreement with VASP.", "The ground state's values with spin–orbit coupling are our DFT code's without it, plus the changes that VASP finds in r²SCAN, since our DFT code can't add it with our PAW files that hold 4f electrons in the core."], "caution": "Some of these results are doubtful; see the notes after them.", "structure": {"origin_choice": 2, "cell": {"a": 3.881, "c": 26.481}, "sites": [["Nd", "2c", 0.25, 0.25, 0.0471], ["Nd", "2c", 0.25, 0.25, 0.709], ["Te", "2c", 0.25, 0.25, 0.2056], ["Te", "2c", 0.25, 0.25, 0.3867], ["Br", "2c", 0.25, 0.25, 0.5488], ["Br", "2c", 0.25, 0.25, 0.8916], ["O", "2a", 0.75, 0.25, 0], ["O", "2c", 0.25, 0.25, 0.2803], ["O", "4f", 0.75, 0.25, 0.2239], ["O", "4f", 0.75, 0.25, 0.3518]], "relaxed_in": "r²SCAN+rVV10", "starting_structure": "a calculated one from the Materials Project"}, "values": {"electron_frohlich_coupling": null, "electron_polaron_binding_meV": null, "electron_polaron_mass_m_e": null, "hole_frohlich_coupling": null, "hole_polaron_binding_meV": null, "hole_polaron_mass_m_e": null, "mean_longitudinal_polar_phonon_meV": null}, "ground_state": {"method": "r²SCAN+rVV10", "program": "our DFT code", "energy_above_hull_meV_per_atom": 102, "magnetic_order_without_4f_moments": "none"}, "notes_on_the_results": {"notes": ["A vibration at Γ is imaginary, at 147i cm⁻¹, so the crystal would distort. That vibration's kinetic energy is 62% Te, 22% Br and 16% O. The model can't be solved with that vibration. ε∞, which doesn't depend on the vibrations, is 6.77.", "The remaining notes are on the crystal's structure and ground state.", "Another structure of this formula, one built by analogy with a form of HoTeClO₃, in space group Pnma, lies 85 meV per atom below the crystal.", "At its size, the gap in r²SCAN+rVV10 is typically 20 to 40% too narrow, by our tests, and can be under half the real one."]}, "run_times": {"this_property": ["Our DFT code, r²SCAN+rVV10 finite-difference Γ-point phonons with their ground state (24 atoms, 64 k-points): 6.9 min on 16 vCPUs (AMD EPYC).", "Our DFT code, r²SCAN DFPT permittivity and Born charges with their ground state (24 atoms, 64 k-points, 1,296-point k-mesh for the field's response in a reduced basis): 7.1 min on 16 vCPUs (AMD EPYC).", "Our DFT code, r²SCAN+rVV10 single point with band energies, 2 runs (24 atoms, 64 k-points): 17 s (bands at 49 k-points) and 41 s (bands at 91 k-points) on 16 vCPUs (Intel Xeon).", "Together these used 4.0 vCPU-hours."]}}